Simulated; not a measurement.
{"formula": "ErNi2B2", "space_group": "C2/c", "property": "Bader charges", "method": {"name": "r²SCAN, with Bader's analysis of the density", "program": "our DFT code", "known_error": "In our tests on ten compounds of lanthanides with 4f in the core, our DFT code's charge on the lanthanide was 0.03 to 0.08 e higher than VASP's, and no other element's differed by more."}, "notes": ["A Bader charge is not an oxidation state: in a salt it's usually smaller, and in an alloy it also counts how the atoms share the space.", "Our own script averages the atoms' charges, and gives any maximum of the density on a bond between two like atoms of a non-metal or metalloid to those atoms.", "Electrons between the atoms, as in an electride, count as an atom's unless the density has a maximum there.", "The remaining notes are on the crystal's structure and ground state.", "Er is calculated as trivalent, with its 4f electrons held in the core, so their moment and levels are left out. Its PAW file is pslibrary's, regenerated with an added f projector that was set by agreement with VASP."], "values": {"mean_charges_e": {"Er": 1.69, "Ni": -0.32, "B": -0.53}, "mean_basin_volumes_Å3": {"Er": 14.5, "Ni": 12.8, "B": 9.4}}, "structure": {"cell": {"a": 8.325, "b": 5.186, "c": 6.808, "beta": 126.87}, "sites": [["Er", "4e", 0, 0.1195, 0.25], ["Ni", "8f", 0.1263, 0.405, 0.7003], ["B", "8f", 0.17, 0.3264, 0.0247]], "relaxed_in": "r²SCAN", "starting_structure": "a calculated one from the Materials Project"}, "ground_state": {"method": "r²SCAN", "program": "our DFT code", "energy_above_hull_meV_per_atom": 0, "magnetic_order_without_4f_moments": "none"}, "run_times": {"this_property": ["Our DFT code, r²SCAN single point with Bader charges (10 atoms, 720 k-points): 21 s on 16 vCPUs (AMD EPYC)."]}}